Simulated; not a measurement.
{"formula": "Ti5TaO12", "space_group": "C2/m", "property": "refractive index and optical absorption", "method": {"name": "r²SCAN+U by independent particles, moved to HSE06's gap, without excitons, local fields, phonons or spin–orbit coupling", "program": "dft", "known_error": "We have no test on magnets, and in our tests on 54 other crystals with direct gaps over 1.2 eV, it missed the refractive index measured below the gap by 3% on average."}, "notes": ["Spin–orbit coupling, which is left out, may change the gap and this spectrum.", "HSE06 can hold up moments and open a false gap in a compound that is really a metal, as many with one d electron or a mixed valence are.", "The onsets share the error of HSE06's gap. In our tests on seven magnetic oxides of Ti or V, HSE06's gap was 0.9 to 2.2 eV wider than the measured one.", "Coordinates of k are in the reciprocal axes of the conventional cell.", "The remaining notes are on the crystal's structure and ground state.", "The ground state's two gaps alone don't show whether spin–orbit coupling has inverted the bands.", "r²SCAN+U can choose the wrong magnetic order, or give one to a crystal that really has none.", "A U can give moments to a compound with one d electron that really has none, as it does the metal SrVO₃, and VO₂, whose ions really pair."], "caution": "Some of these results are doubtful; see the notes after them.", "values": {"refractive_index_at_long_wavelengths": 2.6, "electronic_permittivity": 6.81, "refractive_index_at_589_nm": 2.05, "refractive_index_at_589_nm_by_polarisation": {"at 48° from a": 1.33, "at 25° from c": 2.4, "along b": 2.41}, "birefringence_at_long_wavelengths": 0.619, "birefringence_at_589_nm": 1.079, "abbe_number": null, "onset_of_direct_absorption_at_1_per_μm_eV": 1.01, "onset_above_band_gap_eV": 0.3, "onset_of_direct_absorption_at_10_per_μm_eV": 1.63, "direct_absorption_at_589_nm_per_μm": 7.6, "efficiency_of_an_ideal_solar_cell_0.5_μm_thick_by_direct_absorption_percent": 16.9}, "structure": {"cell": {"a": 8.862, "b": 6.589, "c": 7.2, "beta": 113.13}, "sites": [["Ti", "2a", 0, 0, 0], ["Ti", "4i", 0.3377, 0, 0.328], ["Ti", "4i", 0.3433, 0, 0.8424], ["Ta", "2c", 0, 0, 0.5], ["O", "4g", 0, 0.2956, 0], ["O", "4i", 0.1024, 0, 0.2969], ["O", "4i", 0.2327, 0, 0.0382], ["O", "4i", 0.4357, 0, 0.6301], ["O", "8j", 0.1645, 0.1989, 0.6646]], "relaxed_in": "r²SCAN+U (U = 1.4 eV on Ti)", "starting_structure": "a guess, made by putting other elements into another crystal's structure, and relaxing or resizing it with learned potentials"}, "ground_state": {"method": "r²SCAN+U", "program": "dft", "energy_above_hull_meV_per_atom": 10, "magnetic_order": "ferromagnetic", "kind_of_order_is_decided_in_this_method": false}, "notes_on_the_results": {"notes": ["Every transition is moved up by 0.58 eV, which makes the least direct gap 0.73 eV, as in HSE06. The band gap in HSE06 is 0.70 eV, and without phonons nothing is absorbed between the two.", "The transition across r²SCAN+U's least direct gap, at the zone-boundary point k = (0.5, 0.5, 0), is forbidden or nearly so: its Kane energy 2|p|²/m is under 0.01 eV. No transition at that point up to 3.0 eV higher has a mean Kane energy of 1 eV.", "The polarisations' onsets lie close together: their spread, from where one reaches 1 per μm to where all do, is 0.05 eV.", "Up to 8 eV, the mean ε₂, smoothed, has peaks of 3.1 at 1.6 eV, 0.34 at 2.9 eV and 8.5 at 5.0 eV.", "Light of 589 nm lies above the direct gap, so the index there is the real part of a complex one, which we haven't tested and which can change fast with the wavelength. The mean index doesn't rise from 656 nm to 486, where it is 2.45 and 2.43, so it has no Abbe number.", "The mean indices, the absorption, its onsets and the efficiency are from n and k averaged over the three principal polarisations, whose permittivities are the eigenvalues of the complex tensor. The electronic permittivity is the mean of those eigenvalues in the static limit, and so needn't be the mean index squared. At 589 nm the three polarisations have indices of 1.33, 2.40 and 2.41, and coefficients 4πk/λ of 22, 0.17 and 0.34 per μm. Where the polarisations differ much, a real film or powder can be far from their mean, depending on its grains' size and orientation.", "Sunlight (AM1.5G) offers 60.6 mA/cm² above the band gap of 0.70 eV, of which a film 500 nm thick on a mirror, with no reflection at its front, absorbs 44.0. With only the radiative loss of a perfect absorber with that gap, a film's efficiency would be 16.9%. That is as uncertain as the absorption near the edge.", "The shift exceeds the gap that it corrects, so the strength of the absorption near the edge is uncertain. Where that absorption is strong, the index is uncertain too, even at long wavelengths. In a magnet one shift for all transitions is crude, and those within an ion's own shell, which colour many such crystals, are missing.", "The remaining notes are on the crystal's structure and ground state.", "The magnetic order is undecided, since the lowest states are too close to rank with confidence.", "The gap depends on the order: in r²SCAN+U and on the same k-points, another state, with opposed spins and no net moment, has a gap that is 0.12 eV wider."]}, "run_times": {"this_property": ["HSE06 single point with band energies, 2 runs (18 atoms, 45 k-points, spin-polarised): 2.1 min (bands at 5 k-points) and 4.2 min (bands at 7 k-points) on 16 vCPUs.", "PBEsol+U single point (18 atoms, 16 k-points, spin-polarised): 6 s on 4 vCPUs (AMD EPYC).", "HSE06 single point (18 atoms, 45 k-points, spin-polarised): 3.1 min on 16 vCPUs (Intel Xeon).", "r²SCAN+U single point with independent-particle optics, 2 runs (18 atoms, 486 k-points, spin-polarised): 89 s (1 k-point for the optics, 51 empty bands) and 18 min (76 empty bands) on 16 vCPUs (AMD EPYC).", "Together these used 7.8 vCPU-hours."]}}